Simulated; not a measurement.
{"formula": "Cd3BeSe4", "space_group": "P-43m", "property": "surface energy and band edges", "of": {"face": "(1 0 0)", "termination": "half a plane of Cd, with 2 Se at 1.62 Å beneath it as cut"}, "method": {"name": "r²SCAN+rVV10 on a slab, with HSE06 for the band edges that are marked so", "program": "dft", "known_error": "In our tests on ten faces, ionisation energies were on average 0.4 eV off in HSE06 and 0.8 in r²SCAN, and up to 1.1 and 1.7 too low (MgO), and seven faces' affinities 0.3 and 0.4 eV off on average, and up to 0.9 and 1.2; the surface energy is untested."}, "notes": ["The cut leaves half of one plane on each side, and a face that ends in a whole plane can have very different values.", "The cut breaks 11.7 Cd–Se (2.64 Å) bonds per nm², for the two new faces together.", "The slab is bare and stoichiometric. A learned potential (PET-OMat) chose its cut and starting positions, from which r²SCAN+rVV10 relaxed it, with its middle held. A reconstruction may have been missed.", "The remaining notes are on the crystal's structure and ground state.", "The gap in r²SCAN+rVV10 is typically 20 to 30% too narrow, by our tests."], "caution": "Some of these results are doubtful; see the notes after them.", "structure": {"cell": {"a": 5.855}, "sites": [["Cd", "3c", 0, 0.5, 0.5], ["Be", "1a", 0, 0, 0], ["Se", "4e", 0.2238, 0.2238, 0.2238]], "relaxed_in": "r²SCAN+rVV10", "starting_structure": "a calculated one from the Alexandria database", "slab": {"atoms": 32, "thickness_A": 23.4, "surface_cell": {"a": 5.85, "b": 5.85, "gamma": 90.0}}}, "values": {"surface_energy_J_per_m2": 0.65, "ionisation_energy_eV": 5.65, "electron_affinity_eV": 4.02, "ionisation_energy_hse06_eV": 5.88, "electron_affinity_hse06_eV": 3.76, "gap_at_face_eV": 1.63, "tensile_surface_stress_averaged_over_directions_N_per_m": 0.0, "outer_atoms_move_out_from_slab_middle_A": {"Cd": -1.27}}, "ground_state": {"method": "r²SCAN+rVV10", "program": "dft", "energy_above_hull_meV_per_atom": 37, "magnetic_order": "none"}, "notes_on_the_results": {"notes": ["Relaxing moves Cd atoms by up to 1.3 Å, so the values are of a face that has rearranged, and may no longer end as it was cut."]}, "run_times": {"this_property": ["The learned potential PET-OMat, first guess at the structure, which DFT may not use (8 atoms): 10 s on 4 vCPUs (AMD EPYC).", "The learned potential PET-OMat, screening and relaxations of candidate slabs, 3 runs (at most 128 atoms): from 57 s (1 face) to 4.1 min (9 faces) on 16 vCPUs (AMD EPYC), summing to 6.4 min.", "r²SCAN+rVV10 single point, 12 runs (cell with vacuum): from 11 s (32 atoms, 16 k-points) to 2.9 min (48 atoms, 50 k-points) on 16 vCPUs (AMD EPYC), summing to 9.6 min.", "r²SCAN+rVV10 single point, 9 runs: from 8 s (8 atoms, 72 k-points) to 51 s (8 atoms, 1,250 k-points) on 4 vCPUs (AMD EPYC), summing to 3.2 min.", "r²SCAN+rVV10 relaxation in a fixed cell, 8 runs (cell with vacuum): from 14 s (24 atoms, 9 k-points, 5 steps) to 2.8 min (96 atoms, 4 k-points, 7 steps) on 16 vCPUs (AMD EPYC), summing to 8.3 min.", "r²SCAN+rVV10 single point with band energies, 4 runs (cell with vacuum): from 39 s (32 atoms, 16 k-points, bands at 20 k-points) to 4.6 min (96 atoms, 4 k-points, bands at 12 k-points) on 16 vCPUs (AMD EPYC), summing to 8.6 min.", "r²SCAN+rVV10 single point with band energies, 2 runs (8 atoms, bands at 1 k-point): 5 s (54 k-points) and 7 s (32 k-points) on 4 vCPUs (AMD EPYC).", "HSE06 single point with band energies (8 atoms, 54 k-points, bands at 1 k-point): 20 s on 16 vCPUs (AMD EPYC).", "HSE06 single point, 4 runs (cell with vacuum): from 30 s (24 atoms, 9 k-points) to 3.0 min (64 atoms, 2 k-points) on 16 vCPUs (AMD EPYC), summing to 7.0 min.", "Together these used 11 vCPU-hours.", "These runs were for 4 cuts of its faces together."]}}